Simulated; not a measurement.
{"formula": "C12H8FN2O2V", "space_group": "P-1", "property": "Bader charges", "method": {"name": "r²SCAN+rVV10, with Bader's analysis of the density", "program": "our DFT code", "known_error": "In our tests on over 100 crystals, our DFT code's and VASP's mean charges of an element differed by 0.01 e in the median, and by about 0.3 e at most, in perchlorates, where our DFT code's match a calculation with all the electrons."}, "notes": ["Sites are numbered by element in the order of the structure's list, and are given only where an element's atoms differ by 0.05 e or more.", "A Bader charge is not an oxidation state: in a salt it's usually smaller, and in an alloy it also counts how the atoms share the space.", "Our own script averages the atoms' charges, and gives any maximum of the density on a bond between two like atoms of a non-metal or metalloid to those atoms.", "The remaining notes are on the crystal's structure and ground state.", "In a crystal of molecules, the gap in r²SCAN+rVV10 was typically 35 to 45% narrower than by G₀W₀ in our tests."], "structure": {"cell": {"a": 7.756, "b": 8.356, "c": 9.115, "alpha": 113.25, "beta": 102.81, "gamma": 98.71}, "sites": [["N", "2i", 0.1813, 0.1974, 0.3822], ["N", "2i", 0.255, 0.9262, 0.1583], ["H", "2i", 0.1027, 0.4682, 0.7316], ["H", "2i", 0.1087, 0.4345, 0.4471], ["H", "2i", 0.1843, 0.2326, 0.8195], ["H", "2i", 0.2865, 0.9455, 0.746], ["H", "2i", 0.2967, 0.8067, 0.9293], ["H", "2i", 0.3707, 0.6972, 0.5408], ["H", "2i", 0.3902, 0.5565, 0.9758], ["H", "2i", 0.3974, 0.5388, 0.2445], ["V", "2i", 0.1766, 0.1463, 0.1219], ["C", "2i", 0.1406, 0.3539, 0.6497], ["C", "2i", 0.1418, 0.3359, 0.4902], ["C", "2i", 0.1844, 0.2245, 0.6978], ["C", "2i", 0.2221, 0.0687, 0.4274], ["C", "2i", 0.228, 0.0758, 0.5853], ["C", "2i", 0.263, 0.9226, 0.3065], ["C", "2i", 0.281, 0.9366, 0.6231], ["C", "2i", 0.3014, 0.7978, 0.0453], ["C", "2i", 0.3144, 0.7862, 0.3457], ["C", "2i", 0.3241, 0.7984, 0.5082], ["C", "2i", 0.3538, 0.6568, 0.0734], ["C", "2i", 0.3587, 0.6486, 0.222], ["O", "2i", 0.1004, 0.0239, 0.914], ["O", "2i", 0.3888, 0.2512, 0.1692], ["F", "2i", 0.0686, 0.3307, 0.1641]], "relaxed_in": "r²SCAN+rVV10", "starting_structure": "a measured one from the Crystallography Open Database"}, "values": {"mean_charges_e": {"N": -1.34, "H": 0.11, "V": 2.27, "C": 0.17, "O": -0.91, "F": -0.69}, "charges_of_unlike_sites_e": {"H1": 0.11, "H2": 0.1, "H3": 0.12, "H4": 0.11, "H5": 0.12, "H6": 0.08, "H7": 0.07, "H8": 0.13, "C1": -0.02, "C2": 0.57, "C3": -0.03, "C4": 0.52, "C5": 0.0, "C6": 0.52, "C7": -0.02, "C8": 0.59, "C9": 0.01, "C10": -0.03, "C11": -0.01, "C12": -0.02, "O1": -0.97, "O2": -0.86}, "mean_basin_volumes_Å3": {"N": 12.4, "H": 6.1, "V": 6.8, "C": 9.8, "O": 17.4, "F": 15.9}}, "ground_state": {"method": "r²SCAN+rVV10", "program": "our DFT code", "energy_above_hull_meV_per_atom": 202, "magnetic_order": "none"}, "notes_on_the_results": {"notes": ["The basins leave out 2% of the cell, where the density is under 0.001 electrons per bohr³."]}, "run_times": {"this_property": ["Our DFT code, r²SCAN+rVV10 single point with Bader charges (52 atoms, 80 k-points): 73 s on 16 vCPUs (Intel Xeon)."]}}